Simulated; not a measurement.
{"formula": "Ag6NbF12", "space_group": "R-3", "property": "electric field gradients and quadrupole couplings", "method": {"name": "r²SCAN", "program": "dft", "known_error": "In our tests on 74 crystals, none a known magnet or with a U, 83 quadrupole couplings lay typically 10% from the measured ones, but small ones can be far off, and in four salts with nearly degenerate d orbitals Fe's Mössbauer splittings were mostly 1.6 to 3 times too large."}, "notes": ["The gradients are for atoms at rest. Vzz is the tensor's principal value of largest size. A coupling is the size of eQVzz/h, for the isotope's tabulated quadrupole moment Q (Stone, IAEA, INDC(NDS)-0833, 2021). A site's number counts its element's sites in the structure's order.", "The gradients are those of the magnetic state, whose order, uneven filling of the orbitals or slight distortion can give a site a gradient or an asymmetry that the structure's symmetry forbids. Where it makes a site's atoms differ, the largest is given. An NQR line leaves out the hyperfine field of that order, which would split it.", "The remaining notes are on the crystal's structure and ground state.", "Without a U, r²SCAN can turn an insulating oxide or halide with moments into a metal.", "r²SCAN can give a metal moments that are too large, or that the real one lacks, and can choose the wrong order."], "caution": "Some of these results are doubtful; see the notes after them.", "values": {"sites": {"Ag": {"Vzz_1e21_V_per_m2": -5.27, "asymmetry": 0.87}, "Nb": {"Vzz_1e21_V_per_m2": 0.94, "asymmetry": 0.0, "Vzz_axis": "along c", "isotope": "93Nb", "quadrupole_coupling_size_MHz": 7.27, "highest_NQR_line_MHz": 1.21}, "F1": {"Vzz_1e21_V_per_m2": 5.76, "asymmetry": 0.4}, "F2": {"Vzz_1e21_V_per_m2": 3.24, "asymmetry": 0.24}}}, "structure": {"cell": {"a": 10.246, "c": 9.938}, "sites": [["Ag", "18f", 0.0298, 0.2395, 0.6383], ["Nb", "3a", 0, 0, 0], ["F", "18f", 0.0146, 0.2304, 0.3933], ["F", "18f", 0.057, 0.1732, 0.8903]], "relaxed_in": "r²SCAN", "starting_structure": "a calculated one from the Alexandria database"}, "ground_state": {"method": "r²SCAN", "program": "dft", "energy_above_hull_meV_per_atom": 39, "magnetic_order": "ferromagnetic", "kind_of_order_is_decided_in_this_method": false}, "notes_on_the_results": {"notes": ["By Löwdin's projections, Nb's d orbitals hold 2.68 electrons, and dxy + dx²−y² − (dxz + dyz)/2 − dz² is +0.01, with z along the axis of Vzz. These counts move charge from anions to cations, so they compare only between sites with like neighbours, and to about 0.03 electron. A positive imbalance makes Vzz more positive, but uneven p orbitals, which aren't counted, often outweigh it.", "At Ag, F1 and F2, a coarser mesh of k-points may change the gradient by up to a quarter, or by 0.04 × 10²¹ V/m² where it is small.", "Where the asymmetry is near 1, Vzz's sign and axis say little.", "The remaining notes are on the crystal's structure and ground state.", "The magnetic order is undecided, since a rougher run with opposed spins, which are slight within the atomic spheres, ended near or below parallel spins and wasn't followed up.", "The ground state's Fermi level lies about 0.2 eV below a gap of about 1.6 eV, with 1 hole between them for every 19 atoms."]}, "run_times": {"this_property": ["r²SCAN single point with electric field gradients, 2 runs (19 atoms, spin-polarised): 71 s (320 k-points) and 2.0 min (686 k-points) on 16 vCPUs (AMD EPYC).", "r²SCAN single point (19 atoms, 320 k-points, spin-polarised): 87 s on 16 vCPUs (AMD EPYC).", "Together these used 75 vCPU-minutes."]}}